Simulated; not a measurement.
{"formula": "Cs2TlAgBr6", "space_group": "Fm-3m", "property": "relaxed structure and ground state", "method": {"name": "MS2", "program": "VASP 6.6.1", "in_general": "The crystal is relaxed with density functional theory in VASP, a plane-wave PAW code, using MS2, a meta-GGA functional, with spin. DFT starts from a learned potential's guess (PET-MAD or PET-OMat) where that lies near the starting structure, and from the starting structure too where the guess goes far. A few collinear magnetic orders are tried wherever a moment survives, and the relaxation keeps the starting symmetry unless such an order lowers it. All this is at 0 K, for perfectly ordered crystals, without zero-point energy, spin–orbit coupling, a Hubbard U or long-range dispersion forces. VASP gives the energies, forces and stresses, and our own optimiser moves the atoms and the cell, with the stress corrected for the finite cutoff. In our tests, runs on one structure settled in states up to 0.17 eV per atom apart, and volumes were up to 8% too small."}, "structure": {"cell": {"a": 11.121}, "sites": [["Cs", "8c", 0.25, 0.25, 0.25], ["Tl", "4a", 0, 0, 0], ["Ag", "4b", 0.5, 0.5, 0.5], ["Br", "24e", 0.2527, 0, 0]], "relaxed_in": "MS2", "starting_structure": "a calculated one from the Materials Project", "before_relaxation": {"space_group": "Fm-3m", "cell": {"a": 11.148}, "sites": [["Cs", "8c", 0.25, 0.25, 0.25], ["Tl", "4a", 0, 0, 0], ["Ag", "4b", 0.5, 0.5, 0.5], ["Br", "24e", 0.2515, 0, 0]]}}, "values": {"volume_Å3_per_atom": 34.38, "density_g_per_cm3": 5.11, "formation_energy_eV_per_atom": -1.082, "band_gap_eV": 0.0, "magnetic_order": "none"}, "notes_on_the_results": {"notes": ["Relaxed Cs₂TlAgBr₆: space group Fm-3m, 10 atoms in the primitive cell, 34.38 Å³ per atom, 5.11 g/cm³", "Neighbours: Cs has 12 Br at 3.93 Å [CsBr₁₂ cuboctahedron]. Tl has 6 Br at 2.81 Å [TlBr₆ octahedron]. Ag has 6 Br at 2.75 Å [AgBr₆ octahedron]. Br has 1 Ag at 2.75 Å, 1 Tl at 2.81 Å (Ag–Br–Tl 180°) and 4 Cs at 3.93 Å.", "Formation energy: −1.082 eV per atom, from bcc Cs (space group Im-3m), hcp Tl (space group P6_3/mmc), fcc Ag (space group Fm-3m) and solid Br₂ (space group Cmce).", "Magnetism: no moments. No lower state came from starting with parallel spins.", "Band gap (MS2): none, as the valence and conduction bands overlap, by at least 0.27 eV. The density of states at the Fermi level, averaged over about 0.1 eV, is 0.20 per eV per atom."]}, "run_times": {"this_calculation": ["VASP, MS2 single point, 4 runs (10 atoms): from 2.1 min (4×4×4 k-mesh, light settings) to 5.6 min (4×4×4 k-mesh, spin-polarised, light settings) on 4 vCPUs, summing to 15 min.", "The learned potential PET-OMat, finite-difference Hessian to precondition DFT's relaxation, 2 runs (10 atoms): 8 to 11 s each on 4 vCPUs (AMD EPYC).", "VASP, MS2 relaxation, 2 runs (10 atoms): 3.7 min (5×5×5 k-mesh, 3 steps) and 6.7 min (4×4×4 k-mesh, 9 steps) on 16 vCPUs (Intel Xeon).", "VASP, MS2 single point with band energies (10 atoms, 5×5×5 k-mesh, bands at 125 k-points): 9.8 min on 16 vCPUs (Intel Xeon).", "Together these used 6.4 vCPU-hours."]}}